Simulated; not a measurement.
{"formula": "CaCoF5", "space_group": "P2_1/c", "property": "relaxed structure and formation energy", "method": {"name": "r²SCAN+U (U = 2.3 eV on Co)", "program": "dft", "known_error": "On oxides and halides with a U in our tests, it missed measured formation enthalpies by 0.03 eV per atom and volumes by 1% on average. Its competing phases and elements may have used any of our builds. Put on one zero, their energies agreed within 0.13 meV per atom in nine of ten, but about one magnetic run in fifty ended in another state."}, "notes": ["A learned potential took the relaxation's first steps, and DFT finished it. No distortion of lower symmetry was looked for, except any that an order of spins or orbitals brings, so the crystal may be unstable against one.", "The hull is built from a list of measured and predicted phases of these elements, in the same method. Most of those were relaxed by a learned potential and then loosely by DFT, which in a few left the potential's cell as it was.", "The energies of the metals with a U, and of O₂, F₂ and Cl₂, each have a shift that is fitted to measured formation enthalpies.", "In our tests on fluorides of Cr and Co, the method favoured the metal's higher valence by about 0.2 eV per metal atom, which bears on the energy above the hull.", "A label such as F1 counts that element's sites, in the structure's order.", "The formation energy is relative to fcc Ca, Co's fitted energy and F₂'s fitted energy.", "In our tests on five chlorides and bromides, the gap in r²SCAN with a U was up to 1.5 eV too narrow. We have tested no fluoride, whose gap may be several eV too narrow.", "r²SCAN+U can choose the wrong magnetic order, or give one to a crystal that really has none."], "caution": "Some of these results are doubtful; see the notes after them.", "structure": {"cell": {"a": 5.488, "b": 9.962, "c": 7.569, "beta": 109.88}, "sites": [["Ca", "4e", 0.0322, 0.0212, 0.2576], ["Co", "4e", 0.3911, 0.2467, 0.5993], ["F", "4e", 0.1016, 0.1215, 0.555], ["F", "4e", 0.143, 0.114, 0.0034], ["F", "4e", 0.326, 0.64, 0.3606], ["F", "4e", 0.3474, 0.2001, 0.3376], ["F", "4e", 0.3876, 0.6049, 0.8086]], "relaxed_in": "r²SCAN+U (U = 2.3 eV on Co)", "before_relaxation": {"source": "a calculated one from the Alexandria database", "space_group": "P2_1/c", "cell": {"a": 5.555, "b": 10.09, "c": 7.659, "beta": 109.95}, "sites": [["Ca", "4e", 0.0312, 0.0211, 0.2573], ["Co", "4e", 0.3926, 0.2474, 0.599], ["F", "4e", 0.1087, 0.1195, 0.5571], ["F", "4e", 0.1418, 0.1155, 0.0028], ["F", "4e", 0.3304, 0.6367, 0.3617], ["F", "4e", 0.3476, 0.1972, 0.3375], ["F", "4e", 0.3804, 0.6096, 0.8079]]}}, "values": {"formation_energy_eV_per_atom": -3.041, "energy_above_hull_meV_per_atom": 14, "band_gap_eV": 2.56, "gap_is_direct": false, "least_direct_gap_eV": 2.57, "density_g_per_cm3": 3.31, "volume_Å3_per_atom": 13.9, "magnetic_order": "antiferromagnetic", "kind_of_order_is_decided_in_this_method": true, "net_moment_μB_per_formula_unit": 0.0, "dimensions_of_bonding": 3, "is_polar": false, "nearest_neighbours_Å": {"Co–F": 1.84, "Ca–F": 2.21}, "neighbours": {"Ca": "7 F at 2.21 to 2.41 Å", "Co": "6 F at 1.84 to 1.97 Å [CoF₆ octahedron, angles 82 to 97°]", "F1 and F2": "1 Co at 1.91 to 1.96 Å and 2 Ca at 2.30 to 2.39 Å", "F3 and F5": "1 Co at 1.84 to 1.86 Å and 1 Ca at 2.21 to 2.24 Å", "F4": "2 Co at 1.97 Å (148° apart) and 1 Ca at 2.41 Å"}, "shortest_distances_of_other_pairs_Å": {"Ca–Co": 3.49, "Co–Co": 3.79, "Ca–Ca": 3.82}, "lowest_mixture_of_other_formulas": [{"formula": "CoF3", "space_group": "C2/c", "share_of_atoms": 0.571, "formation_energy_eV_per_atom": -2.131}, {"formula": "CaF2", "space_group": "Fm-3m", "share_of_atoms": 0.429, "formation_energy_eV_per_atom": -4.259, "structure_is_from": "the Materials Project"}], "energy_above_that_mixture_meV_per_atom": 2}, "notes_on_the_results": {"notes": ["Through its 7 F, Ca shares edges with 2 Ca and 2 Co, and corners with 4 Co. Through its 6 F, Co shares edges with 2 Ca, and corners with 4 Ca and 2 Co (Co–F–Co 148°).", "The crystal lies 14 meV per atom above another structure of this formula, one from OQMD in space group C2/c. That structure has a formation energy of −3.055 eV per atom and 14.2 Å³ per atom, and is listed with 14 atoms in its primitive cell. On its own mesh of k-points, that structure's gap is 2.6 eV in r²SCAN+U (a full calculation may find another magnetic order, and a gap that differs by about 1 eV).", "Occupations of the d shells' natural orbitals, out of 1 for each spin, with U = 2.3 eV on Co: Co, majority 1.00 × 2, 0.99 × 3 and minority 1.00, 0.29, 0.21, 0.12, 0.11.", "The electrons with a U may settle in several states, and this is the lowest that a search found in this cell.", "The band gap is indirect, from Γ to the zone-boundary point k = (0, 0, 0.5). The least direct gap lies at Γ. Here k is in the reciprocal axes of the conventional cell."]}, "run_times": {"relaxation_and_ground_state": ["The learned potential PET-OMat, first guess at the structure, which DFT may not use (28 atoms): 13 s on 4 vCPUs (AMD EPYC).", "r²SCAN+U single point, 18 runs (spin-polarised): from 9 s (28 atoms, 24 k-points, light settings) to 59 s (28 atoms, 108 k-points) on 16 vCPUs (AMD EPYC), summing to 5.7 min.", "r²SCAN+U single point, 8 runs (28 atoms, light settings): from 11 s (20 k-points) to 33 s (20 k-points, spin-polarised) on 4 vCPUs (AMD EPYC), summing to 3.0 min.", "r²SCAN+U search for the lowest filling of the orbitals, 3 runs (28 atoms, 6 k-points, spin-polarised, light settings): 28 s to 7.7 min each on 4 vCPUs (AMD EPYC), summing to 14 min.", "r²SCAN+U relaxation, 4 runs (28 atoms): from 14 s (24 k-points, 6 steps) to 46 s (36 k-points, spin-polarised, 7 steps) on 16 vCPUs (AMD EPYC), summing to 2.0 min.", "r²SCAN+U single point with band energies, 2 runs (28 atoms, 108 k-points, spin-polarised): 49 s (bands at 19 k-points) and 86 s (bands at 77 k-points) on 16 vCPUs (AMD EPYC).", "Together these used 3.8 vCPU-hours."]}}